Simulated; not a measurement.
{"formula": "LaAu2(SO4)4", "space_group": "C2/m", "property": "relaxed structure and formation energy", "method": {"name": "r²SCAN", "program": "dft", "known_error": "On oxides and halides in our tests, it missed measured formation enthalpies by 0.07 eV per atom and volumes by 1% on average. Its competing phases and elements may have used any of our builds. Put on one zero, their energies agreed within 0.13 meV per atom in nine of ten, but about one magnetic run in fifty ended in another state."}, "notes": ["A learned potential took the relaxation's first steps, and DFT finished it. No distortion of lower symmetry was looked for, except any that an order of spins or orbitals brings, so the crystal may be unstable against one.", "The values with spin–orbit coupling rest on a further run, with no atom moved and the spins started along c. All the others leave it out.", "The hull is built from a list of measured and predicted phases of these elements, in the same method. Most of those were relaxed by a learned potential and then loosely by DFT, which in a few left the potential's cell as it was.", "In our tests the cohesive energies of 22 transition metals missed by 0.4 eV per atom on average, and a compound carries its elements' errors in proportion.", "A label such as Au1 counts that element's sites, in the structure's order.", "Our list of phases has no other structure of this formula, so none was compared.", "r²SCAN can choose the wrong magnetic order, or give one to a crystal that really has none."], "caution": "Some of these results are doubtful; see the notes after them.", "values": {"formation_energy_eV_per_atom": -1.454, "energy_above_hull_meV_per_atom": 3, "cohesive_energy_eV_per_atom": 4.41, "band_gap_eV": 0.85, "gap_is_direct": false, "least_direct_gap_eV": 0.92, "density_g_per_cm3": 4.46, "volume_Å3_per_atom": 14.86, "magnetic_order": "ferromagnetic", "kind_of_order_is_decided_in_this_method": false, "net_moment_μB_per_formula_unit": 1.0, "formation_energy_with_spin_orbit_eV_per_atom": -1.458, "band_gap_with_spin_orbit_eV": 0.81, "dimensions_of_bonding": 3, "is_polar": false, "nearest_neighbours_Å": {"S–O": 1.45, "Au–O": 2.0, "La–O": 2.5}, "neighbours": {"La": "8 O (4 at 2.50 and 4 at 2.52 Å) [LaO₈ cube]", "Au1": "4 O at 2.14 Å [AuO₄ square, angles 84 to 96°]", "Au2": "4 O at 2.00 Å [AuO₄ square, angles 85 to 95°]", "S": "4 O at 1.45 to 1.53 Å", "O1 and O3": "1 S at 1.49 to 1.53 Å and 1 Au at 2.00 to 2.14 Å (S–O–Au 118 to 122°)", "O2 and O4": "1 S at 1.45 to 1.46 Å and 1 La at 2.50 to 2.52 Å"}, "lowest_mixture_of_other_formulas": [{"formula": "AuSO4", "space_group": "Pbca", "share_of_atoms": 0.522, "formation_energy_eV_per_atom": -0.924, "structure_is_from": "the Materials Project"}, {"formula": "La2(SO4)3", "space_group": "C2/c", "share_of_atoms": 0.246, "formation_energy_eV_per_atom": -2.341, "structure_is_by_analogy": true}, {"formula": "La2S6O21", "space_group": "P-1", "share_of_atoms": 0.21, "formation_energy_eV_per_atom": -1.892, "structure_is_by_analogy": true}, {"formula": "O2", "space_group": "C2/m", "share_of_atoms": 0.022, "formation_energy_eV_per_atom": -0.028, "structure_is_from": "the Materials Project"}], "energy_above_that_mixture_meV_per_atom": 3}, "structure": {"cell": {"a": 9.143, "b": 9.056, "c": 8.73, "beta": 108.98}, "sites": [["La", "2a", 0, 0, 0], ["Au", "2c", 0, 0, 0.5], ["Au", "2d", 0, 0.5, 0.5], ["S", "8j", 0.1683, 0.2519, 0.736], ["O", "8j", 0.0246, 0.3502, 0.675], ["O", "8j", 0.1397, 0.1632, 0.8626], ["O", "8j", 0.1795, 0.1589, 0.6001], ["O", "8j", 0.1934, 0.1572, 0.207]], "relaxed_in": "r²SCAN", "before_relaxation": {"source": "a guess, made by putting other elements into another crystal's structure, and relaxing or resizing it with learned potentials", "space_group": "C2/m", "cell": {"a": 9.295, "b": 9.064, "c": 9.022, "beta": 112.34}, "sites": [["La", "2a", 0, 0, 0], ["Au", "2c", 0, 0, 0.5], ["Au", "2d", 0, 0.5, 0.5], ["S", "8j", 0.1556, 0.2501, 0.7397], ["O", "8j", 0.013, 0.3475, 0.6692], ["O", "8j", 0.1297, 0.161, 0.8614], ["O", "8j", 0.168, 0.1535, 0.6078], ["O", "8j", 0.203, 0.1621, 0.2013]]}}, "notes_on_the_results": {"notes": ["Another state ties with parallel spins, which are shown by convention.", "The lowest orders that were compared lie within 1 meV per magnetic atom of each other, so in this method the crystal would order only below about 10 K, if at all, unless other pairs of spins couple more strongly.", "Through its 8 O, La shares corners with 8 S. Through its 4 O, each Au shares corners with 4 S. Through its 4 O, S shares corners with 2 La and 2 Au.", "The formation energy is relative to double hcp La, fcc Au, orthorhombic S₈ and O₂ molecules.", "The magnetic order is undecided, since the lowest states are too close to rank with confidence.", "The gap depends on the order: in r²SCAN and on the same k-points, another state, with opposed spins and no net moment, has a gap that is 0.05 eV wider.", "The band gap is indirect, from the zone-boundary point k = (1, 0, −0.5) to the zone-boundary point k = (0.5, 0.5, −0.5). Both edges of the gap belong to the majority spin. The least direct gap within one spin lies at the zone-boundary point k = (0.5, 0.5, −0.5). Here k is in the reciprocal axes of the conventional cell.", "Without a U, the gap in r²SCAN of a compound with moments on an open d shell can be several times too narrow."]}, "run_times": {"relaxation_and_ground_state": ["The learned potential PET-MAD, first guess at the structure, which DFT may not use (23 atoms): 16 s on 4 vCPUs (AMD EPYC).", "r²SCAN single point, 2 runs (23 atoms): 15 s (64 k-points, light settings) and 24 s (32 k-points, spin-polarised) on 4 vCPUs (AMD EPYC).", "r²SCAN single point, 12 runs (spin-polarised): from 8 s (23 atoms, 64 k-points, light settings) to 36 s (46 atoms, 64 k-points) on 16 vCPUs (AMD EPYC), summing to 4.1 min.", "r²SCAN relaxation (23 atoms, 147 k-points, spin-polarised, 12 steps): 78 s on 16 vCPUs (AMD EPYC).", "r²SCAN single point with band energies, 3 runs (23 atoms, spin-polarised): from 18 s (45 k-points, bands at 17 k-points) to 36 s (128 k-points, bands at 107 k-points) on 16 vCPUs (AMD EPYC), summing to 76 s.", "r²SCAN+SOC single point with band energies (23 atoms, 45 k-points, bands at 17 k-points): 2.1 min on 16 vCPUs (AMD EPYC).", "Together these used 2.4 vCPU-hours."]}}